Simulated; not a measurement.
{"formula": "PbGeO3", "space_group": "Pm-3m", "property": "relaxed structure and formation energy", "method": {"name": "r²SCAN", "program": "dft", "known_error": "On oxides and halides in our tests, it missed measured formation enthalpies by 0.07 eV per atom and volumes by 1% on average. Its competing phases and elements may have used any of our builds. Put on one zero, their energies agreed within 0.13 meV per atom in nine of ten, but about one magnetic run in fifty ended in another state."}, "notes": ["A learned potential took the relaxation's first steps, and DFT finished it. No distortion of lower symmetry was looked for, except any that an order of spins or orbitals brings, so the crystal may be unstable against one.", "The values with spin–orbit coupling rest on a further run, with no atom moved. All the others leave it out. In our tests on four compounds of Pb, formation energies lay 0.12 eV per atom below measured enthalpies on average without the coupling, and 0.03 below with it.", "The hull is built from a list of measured and predicted phases of these elements, in the same method. Most of those were relaxed by a learned potential and then loosely by DFT, which in a few left the potential's cell as it was.", "Without spin–orbit coupling, which lowers free atoms of Tl, Pb, Bi and Po, the cohesive energy is too high.", "The formation energy is relative to fcc Pb, diamond Ge and O₂ molecules.", "A real form can lie above another if it is made at high pressure or temperature. DFT can also misrank two forms, as r²SCAN puts rutile above anatase, and hcp Co above bcc."], "caution": "Some of these results are doubtful; see the notes after them.", "values": {"formation_energy_eV_per_atom": -1.47, "energy_above_hull_meV_per_atom": 177, "cohesive_energy_eV_per_atom": 4.51, "band_gap_eV": 0.15, "gap_is_direct": false, "least_direct_gap_eV": 1.92, "density_g_per_cm3": 9.61, "volume_Å3_per_atom": 11.33, "magnetic_order": "none", "formation_energy_with_spin_orbit_eV_per_atom": -1.4, "band_gap_with_spin_orbit_eV": 0.13, "least_direct_gap_with_spin_orbit_eV": 1.91, "dimensions_of_bonding": 3, "is_polar": false, "nearest_neighbours_Å": {"Ge–O": 1.92, "Pb–O": 2.72}, "neighbours": {"Pb": "12 O at 2.72 Å [PbO₁₂ cuboctahedron]", "Ge": "6 O at 1.92 Å [GeO₆ octahedron]", "O": "2 Ge at 1.92 Å (180° apart) and 4 Pb at 2.72 Å"}, "shortest_distances_of_other_pairs_Å": {"Pb–Ge": 3.33, "Pb–Pb": 3.84, "Ge–Ge": 3.84}, "lowest_mixture_of_other_formulas": [{"formula": "Pb5Ge3O11", "space_group": "P3", "share_of_atoms": 0.76, "formation_energy_eV_per_atom": -1.567, "structure_is_from": "the Materials Project"}, {"formula": "GeO2", "space_group": "P4_2/mnm", "share_of_atoms": 0.24, "formation_energy_eV_per_atom": -1.818, "structure_is_from": "the Materials Project"}], "energy_above_that_mixture_meV_per_atom": 157}, "measured": ["Measured on PbGeO3 (phase not stated): density 6.54 g/cm³ (single crystal).", "Measured on PbGeO3 (phase not stated): optical gap 3.94 eV (powder, nanostructure, flower-like microstructures of nanorods 100-300 nm wide, optical absorption edge).", "Measured on GePbO3 (R-3): volume 17.08 Å³/atom (293 K, diffraction)."], "structure": {"cell": {"a": 3.84}, "sites": [["Pb", "1a", 0, 0, 0], ["Ge", "1b", 0.5, 0.5, 0.5], ["O", "3c", 0, 0.5, 0.5]], "relaxed_in": "r²SCAN", "before_relaxation": {"source": "a calculated one from the Materials Project", "space_group": "Pm-3m", "cell": {"a": 3.888}, "sites": [["Pb", "1a", 0, 0, 0], ["Ge", "1b", 0.5, 0.5, 0.5], ["O", "3c", 0, 0.5, 0.5]]}}, "notes_on_the_results": {"notes": ["With a gap as narrow as this crystal's, r²SCAN can put the wrong valley lowest, as it does in Ge.", "Through its 12 O, Pb shares faces with 6 Pb and 8 Ge, and corners with 12 Pb. Through its 6 O, Ge shares faces with 8 Pb, and corners with 6 Ge (Ge–O–Ge 180°).", "The crystal lies 177 meV per atom above another structure of this formula, a measured one (COD 2209159) in space group R-3. That structure has a formation energy of −1.647 eV per atom and 17.1 Å³ per atom, and is listed with 30 atoms in its primitive cell. On its own mesh of k-points, that structure's gap is 3.3 eV in r²SCAN.", "The relaxed crystal is itself among the listed phases, one from the Materials Project, and the Materials Project or the COD lists a sample in its space group.", "No moments survive from a start with parallel spins.", "The band gap is indirect, from X to Γ. The least direct gap lies at Γ.", "In r²SCAN, a gap as narrow as this crystal's is often half the real one, or less."]}, "run_times": {"relaxation_and_ground_state": ["r²SCAN single point, 4 runs (5 atoms, 256 k-points): from 4 s (light settings) to 6 s (spin-polarised, light settings) on 4 vCPUs, summing to 20 s.", "r²SCAN relaxation, 2 runs (5 atoms): 4 s (500 k-points, 5 steps) and 6 s (686 k-points, 2 steps) on 4 vCPUs.", "r²SCAN single point with band energies, 2 runs (5 atoms, 500 k-points): 5 s (bands at 6 k-points) and 8 s (bands at 86 k-points) on 4 vCPUs (Intel Xeon).", "r²SCAN+SOC single point with band energies (5 atoms, 256 k-points, bands at 8 k-points): 7 s on 4 vCPUs (Intel Xeon).", "Together these used 3.3 vCPU-minutes."]}}